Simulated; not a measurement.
{"formula": "As2O3", "space_group": "C2", "property": "band gap", "method": {"name": "HSE06, without phonons or spin–orbit coupling, but for the values that name the coupling", "program": "dft", "known_error": "In our tests on crystals other than halides to which it gave 4 to 6 eV, HSE06 missed 14 measured band gaps by 0.4 eV on average, nearly always too narrow, and 28 edges of absorption by as much, either way."}, "notes": ["Coordinates of k are in the reciprocal axes of the conventional cell."], "structure": {"cell": {"a": 8.395, "b": 4.464, "c": 5.219, "beta": 122.47}, "sites": [["As", "4c", 0.2198, 0, 0.1869], ["O", "2a", 0, 0.8006, 0], ["O", "4c", 0.1514, 0.2025, 0.8419]], "relaxed_in": "r²SCAN+rVV10", "starting_structure": "a calculated one from the Alexandria database"}, "values": {"band_gap_eV": 4.52, "gap_type": "indirect", "valence_top_at": "Γ", "conduction_bottom_at": "zone-boundary point k = (1, 0, 0)", "least_direct_gap_eV": 5.01, "least_direct_gap_at": "Γ", "band_gap_with_spin_orbit_eV": 4.52}, "measured": ["Measured on As2O3 (phase not stated): band gap 4.0 eV.", "Measured on As2O3 (monoclinic, P21/c): band gap 4.0 eV.", "Measured on As2O3 (phase not stated): band gap 4.0 eV (approximate value)."], "ground_state": {"method": "r²SCAN+rVV10", "program": "dft", "energy_above_hull_meV_per_atom": 15, "band_gap_eV": 3.69, "magnetic_order": "none"}, "notes_on_the_results": {"notes": ["Spin–orbit coupling doesn't change the gap in r²SCAN on this structure, and so is taken not to change HSE06's.", "The remaining notes are on the crystal's structure and ground state.", "The crystal's relaxation began in space group P1 with 5 atoms in the primitive cell, and ended within 0.03 Å of the higher symmetry of space group C2.", "The crystal lies 15 meV per atom above another structure of this formula, a measured one (COD 9009693) in space group P2_1/c."]}, "run_times": {"this_property": ["HSE06 single point with band energies (5 atoms, 75 k-points, bands at 3 k-points): 8 s on 16 vCPUs (AMD EPYC).", "r²SCAN single point, 2 runs (5 atoms): 5 s (5×5×5 k-mesh) and 12 s (480 k-points) on 4 vCPUs (AMD EPYC).", "r²SCAN single point with band energies, 2 runs (5 atoms, 5×5×5 k-mesh): 6 s (bands at 21 k-points) and 12 s (bands at 213 k-points) on 4 vCPUs (AMD EPYC).", "r²SCAN+SOC single point with band energies (5 atoms, 5×5×5 k-mesh, with a search for the band edges over many further k-points): 9 s on 16 vCPUs (AMD EPYC).", "Together these used 6.9 vCPU-minutes.", "Of these, the runs added for a study of the band edges with spin–orbit coupling (methods run: r²SCAN, r²SCAN+SOC) used 4.7 vCPU-minutes.", "A calculation may also rest on runs that weren't added for it."]}}